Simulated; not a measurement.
{"formula": "C14H12N4O3", "space_group": "P-1", "property": "Bader charges", "method": {"name": "r²SCAN+rVV10, with Bader's analysis of the density", "program": "our DFT code", "known_error": "In our tests on over 100 crystals, our DFT code's and VASP's mean charges of an element differed by 0.01 e in the median, and by about 0.3 e at most, in perchlorates, where our DFT code's match a calculation with all the electrons."}, "notes": ["Sites are numbered by element in the order of the structure's list, and are given only where an element's atoms differ by 0.05 e or more.", "A Bader charge is not an oxidation state: in a salt it's usually smaller, and in an alloy it also counts how the atoms share the space.", "Our own script averages the atoms' charges, and gives any maximum of the density on a bond between two like atoms of a non-metal or metalloid to those atoms.", "The remaining notes are on the crystal's structure and ground state.", "In a crystal of molecules, the gap in r²SCAN+rVV10 was typically 35 to 45% narrower than by G₀W₀ in our tests."], "structure": {"cell": {"a": 6.722, "b": 7.349, "c": 12.387, "alpha": 86.88, "beta": 89.97, "gamma": 79.05}, "sites": [["C", "2i", 0.0034, 0.4584, 0.2607], ["C", "2i", 0.0832, 0.4468, 0.3649], ["C", "2i", 0.1054, 0.5246, 0.1742], ["C", "2i", 0.0984, 0.883, 0.886], ["C", "2i", 0.1942, 0.0587, 0.729], ["C", "2i", 0.2457, 0.9506, 0.6288], ["C", "2i", 0.2663, 0.9759, 0.4402], ["C", "2i", 0.2673, 0.5012, 0.3824], ["C", "2i", 0.2881, 0.5818, 0.1926], ["C", "2i", 0.3203, 0.744, 0.0114], ["C", "2i", 0.3465, 0.273, 0.9742], ["C", "2i", 0.3702, 0.5692, 0.2967], ["C", "2i", 0.4557, 0.9002, 0.8569], ["C", "2i", 0.4857, 0.7938, 0.9572], ["H", "2i", 0.0031, 0.3929, 0.4316], ["H", "2i", 0.0543, 0.0768, 0.1475], ["H", "2i", 0.0445, 0.5305, 0.0932], ["H", "2i", 0.032, 0.1166, 0.7286], ["H", "2i", 0.1401, 0.5829, 0.7533], ["H", "2i", 0.1604, 0.8829, 0.4299], ["H", "2i", 0.1896, 0.2617, 0.9853], ["H", "2i", 0.2496, 0.0863, 0.3771], ["H", "2i", 0.2741, 0.1747, 0.7285], ["H", "2i", 0.3312, 0.4919, 0.4633], ["H", "2i", 0.4196, 0.8946, 0.4418], ["H", "2i", 0.5142, 0.6104, 0.3092], ["O", "2i", 0.2255, 0.0664, 0.5409], ["O", "2i", 0.294, 0.7841, 0.6278], ["O", "2i", 0.4181, 0.0418, 0.1999], ["N", "2i", 0.1251, 0.7848, 0.9773], ["N", "2i", 0.2468, 0.9427, 0.8269], ["N", "2i", 0.3935, 0.6518, 0.1058], ["N", "2i", 0.4021, 0.3573, 0.8855]], "relaxed_in": "r²SCAN+rVV10", "starting_structure": "a measured one from the Crystallography Open Database"}, "values": {"mean_charges_e": {"C": 0.48, "H": 0.09, "O": -1.2, "N": -1.06}, "charges_of_unlike_sites_e": {"C1": -0.03, "C2": -0.04, "C3": -0.02, "C4": 1.19, "C5": 0.35, "C6": 1.68, "C7": 0.39, "C8": -0.02, "C9": 0.32, "C10": 1.0, "C11": 0.54, "C12": 0.01, "C13": 1.4, "C14": 0.0, "H1": 0.07, "H2": 0.14, "H3": 0.08, "H4": 0.09, "H5": 0.09, "H6": 0.05, "H7": 0.14, "H8": 0.1, "H9": 0.12, "H10": 0.06, "H11": 0.06, "H12": 0.08, "O1": -1.16, "O2": -1.22, "O3": -1.23, "N1": -1.32, "N2": -1.28, "N3": -0.92, "N4": -0.72}, "mean_basin_volumes_Å3": {"C": 9.0, "H": 6.0, "O": 17.0, "N": 12.4}}, "ground_state": {"method": "r²SCAN+rVV10", "program": "our DFT code", "energy_above_hull_meV_per_atom": 244, "magnetic_order": "none"}, "notes_on_the_results": {"notes": ["The remaining notes are on the crystal's structure and ground state.", "Its volume ends 7% smaller than in the measured structure from which it began. The calculation leaves out thermal and zero-point expansion."]}, "run_times": {"this_property": ["Our DFT code, r²SCAN+rVV10 single point with Bader charges (66 atoms, 80 k-points): 64 s on 16 vCPUs (Intel Xeon)."]}}